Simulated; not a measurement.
{"formula": "ScPdPtGa", "space_group": "F-43m", "property": "surface energy and work function", "of": {"face": "(1 1 0)", "termination": "ScPdPtGa, with ScPdPtGa at 2.24 Å beneath it as cut"}, "method": {"name": "r²SCAN on a slab", "program": "dft", "known_error": "In our r²SCAN tests, work functions were 0.2 eV too low on average and up to 0.7 (37 faces of 16 crystals), and five elements' mean surface energies within 21% of measurement; compounds' are untested."}, "notes": ["The surface stress is rough: in our test on one face of a metal, it went from 0.8 to 1.9 N/m with the mesh and the thickness.", "The cut breaks 14.1 Pd–Pt (3.17 Å), 14.1 Sc–Ga (3.17 Å), 7.0 Pd–Ga (2.75 Å), 7.0 Pt–Ga (2.75 Å), 7.0 Sc–Pd (2.75 Å) and 7.0 Sc–Pt (2.75 Å) bonds per nm², for the two new faces together.", "The slab is bare and stoichiometric. A learned potential (PET-OMat) chose its cut and starting positions, from which r²SCAN relaxed it. A reconstruction may have been missed, and no other thickness was tried.", "The values leave out spin–orbit coupling."], "structure": {"cell": {"a": 6.345}, "sites": [["Sc", "4a", 0, 0, 0], ["Pd", "4c", 0.25, 0.25, 0.25], ["Pt", "4d", 0.75, 0.75, 0.75], ["Ga", "4b", 0.5, 0.5, 0.5]], "relaxed_in": "r²SCAN", "starting_structure": "a calculated one from the Alexandria database", "slab": {"atoms": 28, "thickness_A": 15.7, "surface_cell": {"a": 4.49, "b": 6.34, "gamma": 90.0}}}, "values": {"surface_energy_J_per_m2": 1.24, "work_function_eV": 4.07, "tensile_surface_stress_averaged_over_directions_N_per_m": 2.7, "outer_atoms_move_out_from_slab_middle_A": {"Pt": -0.17, "Ga": -0.01, "Sc": 0.07, "Pd": -0.11}}, "ground_state": {"method": "r²SCAN", "program": "dft", "energy_above_hull_meV_per_atom": 36, "magnetic_order": "none"}, "run_times": {"this_property": ["The learned potential PET-OMat, first guess at the structure, which DFT may not use (4 atoms): 13 s on 4 vCPUs (AMD EPYC).", "The learned potential PET-OMat, screening and relaxations of candidate slabs, 3 runs (at most 112 atoms): from 31 s (1 face) to 3.4 min (8 faces) on 16 vCPUs (AMD EPYC), summing to 4.5 min.", "r²SCAN relaxation in a fixed cell, 6 runs (cell with vacuum): from 22 s (16 atoms, 81 k-points, 4 steps) to 2.6 min (40 atoms, 45 k-points, 5 steps) on 16 vCPUs (Intel Xeon), summing to 9.7 min.", "r²SCAN single point, 8 runs: from 17 s (16 atoms, 169 k-points, cell with vacuum) to 2.9 min (32 atoms, 91 k-points, cell with vacuum) on 16 vCPUs (Intel Xeon), summing to 13 min.", "r²SCAN single point, 4 runs: from 2.0 min (4 atoms, 3,042 k-points) to 2.9 min (4 atoms, 3,393 k-points) on 4 vCPUs (Intel Xeon), summing to 9.5 min.", "Together these used 8.0 vCPU-hours.", "These runs were for 6 cuts of its faces together."]}}